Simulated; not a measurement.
{"series": "Added H atoms in amorphous In–Ga–Zn oxide (In:Ga:Zn = 2:2:1)", "what_changes": "the site", "about": "These values are gathered from the members' own records, and the series may have further members that aren't given here. A pair of members is compared in the methods that have both. The methods disagree on it if two put it in opposite orders, each by more than any stated margin, and it's otherwise too close to tell if one is within that margin. Signs are counted likewise. A percentage is null where the mean size is within the margin. Agreement between methods doesn't show that they're right.", "quantities": [{"quantity": "the level (+1/−1) from the conduction edge, in eV", "methods_and_checks": ["Plane-wave PAW DFT, in periodic amorphous cells of about 72 metal atoms that a learned potential quenched and r²SCAN relaxed. r²SCAN found the structures, and the hybrids are single points there. DD-PBE0 has 1/ε∞ of exact exchange, and HISS is a double range-separated hybrid. \"HSE06, relaxed\" is no single point, but has each structure converged again in HSE06. At each charge DFT relaxed starting structures about the site, and for a full shell that stayed there a learned potential proposed more. The lowest form at the site was taken, which needn't be the lowest in the cell. Where hops were searched, it then settled, step by step, into any lower minimum that it reaches with its electrons kept, either over less than 0.2 eV or, if that minimum is no hop away, by a way no higher than its lowest hop. Values are for the settled form unless they say otherwise. H was searched throughout one sphere, of radius 3.5 Å about an O, so its forms lie at different places. At +1 it's a hydroxyl. At −1 it was searched as H⁻ on metal, and separately as a hydroxyl beside two electrons that metals trap within 4.2 Å of the H, and a level takes the lower of those in each method unless it says otherwise. That second search mostly began by drawing two metals together as the O between them made way. It had no learned potential, hops or settling, so how fast its form arises is unknown, and charge 0 wasn't started from it. A formation energy has the Fermi level at the conduction edge, counts O from ½O₂ and H from ½H₂ at rest, and has Kumagai and Oba's correction for a charge's images. A level (q/q′) is the Fermi level at which those charges tie. Levels are counted from the same method's conduction edge in the perfect cell, with its atoms at rest, so a negative one is in the gap and a positive one in the band. A site that has no such form, as one that traps nothing, has no value. From each method's conduction edge, 29 levels lay on average 0.57 eV higher in r²SCAN than in the RPA with G₀W₀'s edge, and 0.40 higher in HSE06 (19 and 14% of G₀W₀'s gap). DD-PBE0's and HISS's differed from the RPA's by 2 and 5% of it (root mean squares), though their gaps are 17% wider. In a larger sample r²SCAN's offset from the RPA was about 60% greater in Ga₂O₃ than in In-rich films, and HSE06's 35% (from seven and eight levels), so both probably understate a fall in levels with Ga. Shallow forms may ionise in a larger cell, and are commonest in films with little Ga. We found no measured thermodynamic level or formation energy of this defect in an amorphous film, so those and their trends with composition are unchecked. r²SCAN and HSE06 make H a shallow donor in crystalline ZnO, In₂O₃ and β-Ga₂O₃, as H or muonium is observed to be, while DD-PBE0 and HISS put its (+1/−1) level 0.3 eV under β-Ga₂O₃'s conduction edge. In dense amorphous InGaZnO₄ each method makes the lowest H⁺ stabler than the lowest H⁻ up to the conduction edge, in all eight cells, and in HSE06 no neutral atom was stable at any of 58 sites, as measured carriers and muons imply. A hydroxyl beside two trapped electrons, which was searched after that check, is stabler than the cell's lowest H⁺ at the edge in one of them in DD-PBE0 and HISS, and in none in r²SCAN or HSE06. With no bar set, H⁻'s filled level there (at the 50 or so sites where it stood out from the valence band) was on average 27% shallower in HSE06 than a measured state that grows with H but may be OH's, and 3 to 6% deeper in HISS and DD-PBE0. Five of hydrogen's harmonic wavenumbers in crystalline ZnO and In₂O₃ were 5.3% from measured ones in r²SCAN (root mean square, with the stretches' anharmonicity taken out), which just misses our bar of 5%. HSE06's gap of amorphous InGaZnO₄ is 21% under measured ones, and DD-PBE0's and HISS's are 8 to 9% over."], "members": [{"member": "cell 1, site 134", "note": "Its trapped form is shallow in r²SCAN.", "r²SCAN": 1.01, "HSE06": 0.87, "HISS": 0.77, "HSE06, relaxed": 0.81}, {"member": "cell 1, site 137", "r²SCAN": 0.95, "HSE06": 0.78, "DD-PBE0": 0.4, "HISS": 0.56, "HSE06, relaxed": 0.74}, {"member": "cell 1, site 86", "note": "Its trapped form is shallow in r²SCAN.", "r²SCAN": 1.0, "HSE06": 0.74, "DD-PBE0": 0.32, "HISS": 0.36, "HSE06, relaxed": 0.71}, {"member": "cell 1, site 90", "r²SCAN": 1.01, "HSE06": 0.82, "DD-PBE0": 0.44, "HISS": 0.58, "HSE06, relaxed": 0.79}, {"member": "cell 2, site 108", "r²SCAN": 0.88, "HSE06": 0.74, "DD-PBE0": 0.35, "HISS": 0.44, "HSE06, relaxed": 0.71}, {"member": "cell 2, site 127", "r²SCAN": 0.93, "HSE06": 0.71, "DD-PBE0": 0.3, "HISS": 0.37, "HSE06, relaxed": 0.65}, {"member": "cell 2, site 139", "r²SCAN": 0.87, "HSE06": 0.71, "DD-PBE0": 0.32, "HISS": 0.45}, {"member": "cell 2, site 91", "r²SCAN": 0.52, "DD-PBE0": -0.07, "HISS": 0.0, "HSE06, relaxed": 0.29}, {"member": "cell 3, site 160", "r²SCAN": 0.85, "HSE06": 0.59, "DD-PBE0": 0.19, "HISS": 0.24, "HSE06, relaxed": 0.56}, {"member": "cell 3, site 164", "r²SCAN": 0.73, "HSE06": 0.56, "DD-PBE0": 0.15, "HSE06, relaxed": 0.52}, {"member": "cell 3, site 73", "r²SCAN": 0.96, "HSE06": 0.73, "DD-PBE0": 0.32, "HISS": 0.38}, {"member": "cell 3, site 80", "note": "Its trapped form is shallow in r²SCAN.", "r²SCAN": 1.11, "HSE06": 0.85, "DD-PBE0": 0.45, "HISS": 0.55, "HSE06, relaxed": 0.8}, {"member": "cell 4, site 114", "r²SCAN": 0.15, "HSE06": 0.01, "DD-PBE0": -0.37, "HISS": -0.16, "HSE06, relaxed": -0.03}, {"member": "cell 4, site 126", "r²SCAN": 0.34, "HSE06": 0.17, "HISS": -0.02}, {"member": "cell 4, site 142", "HSE06": 0.49, "DD-PBE0": 0.12, "HISS": 0.34, "HSE06, relaxed": 0.45}, {"member": "cell 4, site 80", "note": "Its trapped form is shallow in r²SCAN.", "HSE06": 0.44, "DD-PBE0": 0.05, "HSE06, relaxed": 0.4}, {"member": "cell 5, site 118", "note": "Its trapped form is shallow in r²SCAN.", "r²SCAN": 1.09, "HSE06": 0.87, "HISS": 0.57, "HSE06, relaxed": 0.82}, {"member": "cell 5, site 70", "note": "Its defect led to a lower form of the cell. Its trapped form is shallow in r²SCAN.", "r²SCAN": 0.78, "HSE06": 0.57, "DD-PBE0": 0.17, "HISS": 0.26, "HSE06, relaxed": 0.51}, {"member": "cell 5, site 84", "note": "Its trapped form is shallow in r²SCAN.", "r²SCAN": 1.39, "HSE06": 1.2, "DD-PBE0": 0.8, "HISS": 0.86, "HSE06, relaxed": 1.15}, {"member": "cell 5, site 90", "note": "Its trapped form is shallow in r²SCAN.", "r²SCAN": 0.94, "HSE06": 0.78, "DD-PBE0": 0.4, "HISS": 0.43, "HSE06, relaxed": 0.73}, {"member": "cell 6, site 107", "r²SCAN": 0.84, "DD-PBE0": 0.38, "HISS": 0.54, "HSE06, relaxed": 0.71}, {"member": "cell 6, site 159", "r²SCAN": 0.51, "HSE06": 0.29, "DD-PBE0": -0.12, "HISS": -0.03}, {"member": "cell 6, site 74", "r²SCAN": 0.77, "HSE06": 0.62, "DD-PBE0": 0.23, "HISS": 0.37, "HSE06, relaxed": 0.58}, {"member": "cell 6, site 84", "r²SCAN": 0.85, "DD-PBE0": 0.26, "HISS": 0.3, "HSE06, relaxed": 0.61}, {"member": "cell 7, site 144", "note": "Its defect led to a lower form of the cell.", "r²SCAN": 0.46, "HSE06": 0.22, "DD-PBE0": -0.2, "HISS": -0.17, "HSE06, relaxed": 0.17}, {"member": "cell 7, site 156", "r²SCAN": 0.89, "HSE06": 0.71, "DD-PBE0": 0.31, "HISS": 0.41}, {"member": "cell 7, site 162", "r²SCAN": 0.98, "HSE06": 0.74, "DD-PBE0": 0.34, "HISS": 0.4, "HSE06, relaxed": 0.7}, {"member": "cell 7, site 88", "r²SCAN": 0.82, "DD-PBE0": 0.25, "HISS": 0.39, "HSE06, relaxed": 0.59}, {"member": "cell 8, site 118", "r²SCAN": 0.89, "HSE06": 0.7, "DD-PBE0": 0.3, "HISS": 0.44, "HSE06, relaxed": 0.67}, {"member": "cell 8, site 157", "r²SCAN": 0.73, "HSE06": 0.52, "DD-PBE0": 0.12, "HSE06, relaxed": 0.49}, {"member": "cell 8, site 164", "r²SCAN": 0.96, "HSE06": 0.76, "DD-PBE0": 0.36, "HSE06, relaxed": 0.73}, {"member": "cell 8, site 84", "r²SCAN": 0.87, "HSE06": 0.69, "DD-PBE0": 0.3, "HISS": 0.41}]}, {"quantity": "the level (+1/−1) from the conduction edge once each charge has made the most downhill of its lowest few hops, if any, in eV", "methods_and_checks": ["Plane-wave PAW DFT, in periodic amorphous cells of about 72 metal atoms that a learned potential quenched and r²SCAN relaxed. r²SCAN found the structures, and the hybrids are single points there. DD-PBE0 has 1/ε∞ of exact exchange, and HISS is a double range-separated hybrid. \"HSE06, relaxed\" is no single point, but has each structure converged again in HSE06. At each charge DFT relaxed starting structures about the site, and for a full shell that stayed there a learned potential proposed more. The lowest form at the site was taken, which needn't be the lowest in the cell. Where hops were searched, it then settled, step by step, into any lower minimum that it reaches with its electrons kept, either over less than 0.2 eV or, if that minimum is no hop away, by a way no higher than its lowest hop. Values are for the settled form unless they say otherwise. H was searched throughout one sphere, of radius 3.5 Å about an O, so its forms lie at different places. At +1 it's a hydroxyl. At −1 it was searched as H⁻ on metal, and separately as a hydroxyl beside two electrons that metals trap within 4.2 Å of the H, and a level takes the lower of those in each method unless it says otherwise. That second search mostly began by drawing two metals together as the O between them made way. It had no learned potential, hops or settling, so how fast its form arises is unknown, and charge 0 wasn't started from it. A formation energy has the Fermi level at the conduction edge, counts O from ½O₂ and H from ½H₂ at rest, and has Kumagai and Oba's correction for a charge's images. A level (q/q′) is the Fermi level at which those charges tie. Levels are counted from the same method's conduction edge in the perfect cell, with its atoms at rest, so a negative one is in the gap and a positive one in the band. A site that has no such form, as one that traps nothing, has no value. From each method's conduction edge, 29 levels lay on average 0.57 eV higher in r²SCAN than in the RPA with G₀W₀'s edge, and 0.40 higher in HSE06 (19 and 14% of G₀W₀'s gap). DD-PBE0's and HISS's differed from the RPA's by 2 and 5% of it (root mean squares), though their gaps are 17% wider. In a larger sample r²SCAN's offset from the RPA was about 60% greater in Ga₂O₃ than in In-rich films, and HSE06's 35% (from seven and eight levels), so both probably understate a fall in levels with Ga. Shallow forms may ionise in a larger cell, and are commonest in films with little Ga. We found no measured thermodynamic level or formation energy of this defect in an amorphous film, so those and their trends with composition are unchecked. r²SCAN and HSE06 make H a shallow donor in crystalline ZnO, In₂O₃ and β-Ga₂O₃, as H or muonium is observed to be, while DD-PBE0 and HISS put its (+1/−1) level 0.3 eV under β-Ga₂O₃'s conduction edge. In dense amorphous InGaZnO₄ each method makes the lowest H⁺ stabler than the lowest H⁻ up to the conduction edge, in all eight cells, and in HSE06 no neutral atom was stable at any of 58 sites, as measured carriers and muons imply. A hydroxyl beside two trapped electrons, which was searched after that check, is stabler than the cell's lowest H⁺ at the edge in one of them in DD-PBE0 and HISS, and in none in r²SCAN or HSE06. With no bar set, H⁻'s filled level there (at the 50 or so sites where it stood out from the valence band) was on average 27% shallower in HSE06 than a measured state that grows with H but may be OH's, and 3 to 6% deeper in HISS and DD-PBE0. Five of hydrogen's harmonic wavenumbers in crystalline ZnO and In₂O₃ were 5.3% from measured ones in r²SCAN (root mean square, with the stretches' anharmonicity taken out), which just misses our bar of 5%. HSE06's gap of amorphous InGaZnO₄ is 21% under measured ones, and DD-PBE0's and HISS's are 8 to 9% over."], "members": [{"member": "cell 1, site 134", "note": "Its trapped form is shallow in r²SCAN.", "r²SCAN": 0.87, "HSE06": 0.69, "DD-PBE0": 0.32, "HSE06, relaxed": 0.65}, {"member": "cell 1, site 137", "r²SCAN": 0.95, "HSE06": 0.78, "DD-PBE0": 0.4, "HISS": 0.56, "HSE06, relaxed": 0.74}, {"member": "cell 1, site 86", "note": "Its trapped form is shallow in r²SCAN.", "r²SCAN": 1.0, "HSE06": 0.74, "DD-PBE0": 0.32, "HISS": 0.36, "HSE06, relaxed": 0.71}, {"member": "cell 1, site 90", "r²SCAN": 1.01, "HSE06": 0.82, "DD-PBE0": 0.44, "HISS": 0.58, "HSE06, relaxed": 0.79}, {"member": "cell 2, site 108", "r²SCAN": 0.88, "HSE06": 0.74, "DD-PBE0": 0.35, "HISS": 0.44, "HSE06, relaxed": 0.71}, {"member": "cell 2, site 127", "r²SCAN": 0.93, "HSE06": 0.71, "DD-PBE0": 0.3, "HISS": 0.37, "HSE06, relaxed": 0.65}, {"member": "cell 2, site 139", "r²SCAN": 0.87, "HSE06": 0.71, "DD-PBE0": 0.32, "HISS": 0.45}, {"member": "cell 2, site 91", "r²SCAN": 0.52, "DD-PBE0": -0.07, "HISS": 0.0, "HSE06, relaxed": 0.29}, {"member": "cell 3, site 160", "r²SCAN": 0.85, "HSE06": 0.59, "DD-PBE0": 0.19, "HISS": 0.24, "HSE06, relaxed": 0.56}, {"member": "cell 3, site 164", "r²SCAN": 0.73, "HSE06": 0.56, "DD-PBE0": 0.15, "HSE06, relaxed": 0.52}, {"member": "cell 3, site 73", "r²SCAN": 0.96, "HSE06": 0.73, "DD-PBE0": 0.32, "HISS": 0.38}, {"member": "cell 3, site 80", "note": "Its trapped form is shallow in r²SCAN.", "r²SCAN": 1.11, "HSE06": 0.85, "DD-PBE0": 0.45, "HISS": 0.55, "HSE06, relaxed": 0.8}, {"member": "cell 4, site 114", "r²SCAN": 0.15, "HSE06": 0.01, "DD-PBE0": -0.37, "HISS": -0.16, "HSE06, relaxed": -0.03}, {"member": "cell 4, site 126", "r²SCAN": 0.34, "HSE06": 0.17, "HISS": -0.02}, {"member": "cell 4, site 142", "HSE06": 0.49, "DD-PBE0": 0.12, "HISS": 0.34, "HSE06, relaxed": 0.45}, {"member": "cell 4, site 80", "note": "Its trapped form is shallow in r²SCAN.", "HSE06": 0.44, "DD-PBE0": 0.05, "HSE06, relaxed": 0.4}, {"member": "cell 5, site 118", "note": "Its trapped form is shallow in r²SCAN.", "r²SCAN": 1.09, "HSE06": 0.87, "HISS": 0.57, "HSE06, relaxed": 0.82}, {"member": "cell 5, site 70", "note": "Its defect led to a lower form of the cell. Its trapped form is shallow in r²SCAN.", "r²SCAN": 0.78, "HSE06": 0.57, "DD-PBE0": 0.17, "HISS": 0.26, "HSE06, relaxed": 0.51}, {"member": "cell 5, site 84", "note": "Its trapped form is shallow in r²SCAN.", "r²SCAN": 1.32, "HSE06": 1.2, "DD-PBE0": 0.8, "HISS": 0.86, "HSE06, relaxed": 1.15}, {"member": "cell 5, site 90", "note": "Its trapped form is shallow in r²SCAN.", "r²SCAN": 1.0, "HSE06": 0.8, "DD-PBE0": 0.42, "HISS": 0.45, "HSE06, relaxed": 0.76}, {"member": "cell 6, site 107", "r²SCAN": 0.95, "HSE06": 0.79, "DD-PBE0": 0.4, "HISS": 0.42}, {"member": "cell 6, site 159", "r²SCAN": 0.51, "HSE06": 0.29, "DD-PBE0": -0.12, "HISS": -0.03}, {"member": "cell 6, site 74", "r²SCAN": 0.77, "HSE06": 0.62, "DD-PBE0": 0.23, "HISS": 0.37, "HSE06, relaxed": 0.58}, {"member": "cell 6, site 84", "r²SCAN": 0.85, "DD-PBE0": 0.26, "HISS": 0.3, "HSE06, relaxed": 0.61}, {"member": "cell 7, site 144", "note": "Its defect led to a lower form of the cell.", "r²SCAN": 0.46, "HSE06": 0.22, "DD-PBE0": -0.2, "HISS": -0.17, "HSE06, relaxed": 0.17}, {"member": "cell 7, site 156", "r²SCAN": 1.04, "HSE06": 0.89, "DD-PBE0": 0.5, "HISS": 0.62, "HSE06, relaxed": 0.84}, {"member": "cell 7, site 162", "r²SCAN": 0.98, "HSE06": 0.74, "DD-PBE0": 0.34, "HISS": 0.4, "HSE06, relaxed": 0.7}, {"member": "cell 7, site 88", "r²SCAN": 0.82, "DD-PBE0": 0.25, "HISS": 0.39, "HSE06, relaxed": 0.59}, {"member": "cell 8, site 118", "r²SCAN": 0.92, "HSE06": 0.74, "DD-PBE0": 0.35, "HISS": 0.51, "HSE06, relaxed": 0.71}, {"member": "cell 8, site 157", "r²SCAN": 0.73, "HSE06": 0.52, "DD-PBE0": 0.12, "HSE06, relaxed": 0.49}, {"member": "cell 8, site 164", "r²SCAN": 0.96, "HSE06": 0.76, "DD-PBE0": 0.36, "HSE06, relaxed": 0.73}, {"member": "cell 8, site 84", "r²SCAN": 0.87, "HSE06": 0.69, "DD-PBE0": 0.3, "HISS": 0.41}]}, {"quantity": "the formation energy at charge +1, in eV"}, {"quantity": "the formation energy at charge −1, in eV"}, {"quantity": "the level (+1/−1) from the conduction edge with H⁻ alone at −1, in eV", "methods_and_checks": ["Plane-wave PAW DFT, in periodic amorphous cells of about 72 metal atoms that a learned potential quenched and r²SCAN relaxed. r²SCAN found the structures, and the hybrids are single points there. DD-PBE0 has 1/ε∞ of exact exchange, and HISS is a double range-separated hybrid. \"HSE06, relaxed\" is no single point, but has each structure converged again in HSE06. At each charge DFT relaxed starting structures about the site, and for a full shell that stayed there a learned potential proposed more. The lowest form at the site was taken, which needn't be the lowest in the cell. Where hops were searched, it then settled, step by step, into any lower minimum that it reaches with its electrons kept, either over less than 0.2 eV or, if that minimum is no hop away, by a way no higher than its lowest hop. Values are for the settled form unless they say otherwise. H was searched throughout one sphere, of radius 3.5 Å about an O, so its forms lie at different places. At +1 it's a hydroxyl. At −1 it was searched as H⁻ on metal, and separately as a hydroxyl beside two electrons that metals trap within 4.2 Å of the H, and a level takes the lower of those in each method unless it says otherwise. That second search mostly began by drawing two metals together as the O between them made way. It had no learned potential, hops or settling, so how fast its form arises is unknown, and charge 0 wasn't started from it. A formation energy has the Fermi level at the conduction edge, counts O from ½O₂ and H from ½H₂ at rest, and has Kumagai and Oba's correction for a charge's images. A level (q/q′) is the Fermi level at which those charges tie. Levels are counted from the same method's conduction edge in the perfect cell, with its atoms at rest, so a negative one is in the gap and a positive one in the band. A site that has no such form, as one that traps nothing, has no value. From each method's conduction edge, 29 levels lay on average 0.57 eV higher in r²SCAN than in the RPA with G₀W₀'s edge, and 0.40 higher in HSE06 (19 and 14% of G₀W₀'s gap). DD-PBE0's and HISS's differed from the RPA's by 2 and 5% of it (root mean squares), though their gaps are 17% wider. In a larger sample r²SCAN's offset from the RPA was about 60% greater in Ga₂O₃ than in In-rich films, and HSE06's 35% (from seven and eight levels), so both probably understate a fall in levels with Ga. Shallow forms may ionise in a larger cell, and are commonest in films with little Ga. We found no measured thermodynamic level or formation energy of this defect in an amorphous film, so those and their trends with composition are unchecked. r²SCAN and HSE06 make H a shallow donor in crystalline ZnO, In₂O₃ and β-Ga₂O₃, as H or muonium is observed to be, while DD-PBE0 and HISS put its (+1/−1) level 0.3 eV under β-Ga₂O₃'s conduction edge. In dense amorphous InGaZnO₄ each method makes the lowest H⁺ stabler than the lowest H⁻ up to the conduction edge, in all eight cells, and in HSE06 no neutral atom was stable at any of 58 sites, as measured carriers and muons imply. A hydroxyl beside two trapped electrons, which was searched after that check, is stabler than the cell's lowest H⁺ at the edge in one of them in DD-PBE0 and HISS, and in none in r²SCAN or HSE06. With no bar set, H⁻'s filled level there (at the 50 or so sites where it stood out from the valence band) was on average 27% shallower in HSE06 than a measured state that grows with H but may be OH's, and 3 to 6% deeper in HISS and DD-PBE0. Five of hydrogen's harmonic wavenumbers in crystalline ZnO and In₂O₃ were 5.3% from measured ones in r²SCAN (root mean square, with the stretches' anharmonicity taken out), which just misses our bar of 5%. HSE06's gap of amorphous InGaZnO₄ is 21% under measured ones, and DD-PBE0's and HISS's are 8 to 9% over."], "members": [{"member": "cell 1, site 134", "r²SCAN": 1.21, "HSE06": 1.1, "DD-PBE0": 0.72, "HISS": 0.86, "HSE06, relaxed": 1.06}, {"member": "cell 1, site 137", "r²SCAN": 1.07, "HSE06": 0.93, "HISS": 0.62, "HSE06, relaxed": 0.89}, {"member": "cell 1, site 86", "r²SCAN": 1.29, "HSE06": 1.1, "DD-PBE0": 0.69, "HISS": 0.74, "HSE06, relaxed": 1.05}, {"member": "cell 1, site 90", "r²SCAN": 1.48, "HSE06": 1.25, "DD-PBE0": 0.83, "HISS": 0.85, "HSE06, relaxed": 1.21}, {"member": "cell 2, site 108", "r²SCAN": 1.07, "HSE06": 0.86, "DD-PBE0": 0.44, "HISS": 0.44, "HSE06, relaxed": 0.82}, {"member": "cell 2, site 127", "r²SCAN": 1.04, "HSE06": 0.89, "HISS": 0.56}, {"member": "cell 2, site 139", "r²SCAN": 1.67, "HSE06": 1.54, "DD-PBE0": 1.14, "HISS": 1.26, "HSE06, relaxed": 1.5}, {"member": "cell 2, site 91", "r²SCAN": 0.95, "HSE06": 0.74, "DD-PBE0": 0.32, "HISS": 0.29, "HSE06, relaxed": 0.7}, {"member": "cell 3, site 160", "r²SCAN": 1.25, "HSE06": 1.09, "DD-PBE0": 0.69, "HISS": 0.78, "HSE06, relaxed": 1.05}, {"member": "cell 3, site 164", "r²SCAN": 1.11, "HSE06": 0.95, "DD-PBE0": 0.55, "HISS": 0.58, "HSE06, relaxed": 0.92}, {"member": "cell 3, site 73", "r²SCAN": 1.27, "HSE06": 1.08, "HISS": 0.7, "HSE06, relaxed": 1.05}, {"member": "cell 3, site 80", "r²SCAN": 1.42, "HSE06": 1.22, "DD-PBE0": 0.81, "HISS": 0.89, "HSE06, relaxed": 1.18}, {"member": "cell 4, site 114", "r²SCAN": 0.65, "HSE06": 0.54, "DD-PBE0": 0.13, "HISS": 0.2, "HSE06, relaxed": 0.49}, {"member": "cell 4, site 126", "r²SCAN": 0.88, "HSE06": 0.69, "DD-PBE0": 0.29, "HISS": 0.37, "HSE06, relaxed": 0.65}, {"member": "cell 4, site 142", "r²SCAN": 0.98, "HSE06": 0.84, "DD-PBE0": 0.43, "HISS": 0.52, "HSE06, relaxed": 0.8}, {"member": "cell 4, site 80", "r²SCAN": 0.98, "HSE06": 0.79, "DD-PBE0": 0.38, "HISS": 0.44, "HSE06, relaxed": 0.76}, {"member": "cell 5, site 118", "r²SCAN": 1.19, "HSE06": 1.11, "DD-PBE0": 0.71, "HISS": 0.82, "HSE06, relaxed": 1.07}, {"member": "cell 5, site 70", "note": "Its defect led to a lower form of the cell.", "r²SCAN": 0.91, "HSE06": 0.76, "DD-PBE0": 0.34, "HISS": 0.38, "HSE06, relaxed": 0.72}, {"member": "cell 5, site 84", "r²SCAN": 1.41, "HSE06": 1.29, "DD-PBE0": 0.88, "HISS": 0.94, "HSE06, relaxed": 1.24}, {"member": "cell 5, site 90", "r²SCAN": 1.02, "HSE06": 0.85, "DD-PBE0": 0.44, "HISS": 0.43, "HSE06, relaxed": 0.82}, {"member": "cell 6, site 107", "r²SCAN": 1.18, "HSE06": 1.08, "DD-PBE0": 0.7, "HISS": 0.88, "HSE06, relaxed": 1.04}, {"member": "cell 6, site 159", "r²SCAN": 0.91, "DD-PBE0": 0.35, "HISS": 0.41, "HSE06, relaxed": 0.7}, {"member": "cell 6, site 74", "r²SCAN": 1.25, "HSE06": 1.09, "DD-PBE0": 0.69, "HISS": 0.81, "HSE06, relaxed": 1.04}, {"member": "cell 6, site 84", "r²SCAN": 0.86, "HSE06": 0.7, "DD-PBE0": 0.28, "HISS": 0.3}, {"member": "cell 7, site 144", "note": "Its defect led to a lower form of the cell.", "r²SCAN": 0.69, "HSE06": 0.52, "DD-PBE0": 0.11, "HISS": 0.15, "HSE06, relaxed": 0.46}, {"member": "cell 7, site 156", "r²SCAN": 0.93, "HSE06": 0.8, "DD-PBE0": 0.4, "HISS": 0.46, "HSE06, relaxed": 0.76}, {"member": "cell 7, site 162", "r²SCAN": 1.53, "HSE06": 1.36, "DD-PBE0": 0.95, "HISS": 1.01, "HSE06, relaxed": 1.32}, {"member": "cell 7, site 88", "r²SCAN": 1.07, "HSE06": 0.93, "DD-PBE0": 0.52, "HISS": 0.6, "HSE06, relaxed": 0.89}, {"member": "cell 8, site 118", "r²SCAN": 1.29, "HSE06": 1.09, "DD-PBE0": 0.67, "HISS": 0.72, "HSE06, relaxed": 1.05}, {"member": "cell 8, site 157", "r²SCAN": 0.83, "HSE06": 0.67, "DD-PBE0": 0.25, "HISS": 0.31}, {"member": "cell 8, site 164", "r²SCAN": 1.17, "HSE06": 1.0, "DD-PBE0": 0.58, "HSE06, relaxed": 0.96}, {"member": "cell 8, site 84", "r²SCAN": 1.09, "HSE06": 0.95, "DD-PBE0": 0.54, "HISS": 0.62, "HSE06, relaxed": 0.91}]}, {"quantity": "the formation energy at charge −1 with H⁻ alone, in eV"}, {"quantity": "the energy at charge −1 of the hydroxyl beside trapped electrons, over H⁻'s, in eV"}, {"quantity": "the barrier of the lowest hop found at charge +1 (the proton moves to another O), in eV"}, {"quantity": "the barrier of the lowest hop found at charge −1 (H moves among the metals), in eV"}, {"quantity": "the barrier of the lowest hop found at charge −1 (from H on metal to a hydroxyl), in eV"}]}